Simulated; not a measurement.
{"material": "amorphous Si₅₇H₁₇C₁₅N₁₁ at 2.375 g/cm³", "family": "covalent amorphous films", "design": {"base": "Si", "second": "N", "second_percent": 11, "third": "H", "third_percent": 17, "fourth": "C", "fourth_percent": 15, "packing": 98}, "nominal_atomic_percent": {"C": 15.0, "H": 17.0, "N": 11.0, "Si": 57.0}, "method": "One cell of this glass, which learned potentials quenched from the melt and DFT then relaxed. One cell's values scatter about the glass's. Springs hindered gas molecules from forming while it was hot, and where there is Si they also hinder any O from bonding to C or H. The density is an input. So fast a quench leaves far more dangling bonds than a real film has, and the composition may really crystallise or unmix. VASP then calculated the cells in r²SCAN+rVV10 at one k-point, without spin. A cell counts as relaxed if no force is over 0.15 eV/Å. A learned potential proposes how the ions follow a strain or a field, and directions in which it slides are pinned. That can leave one cell's modulus a fifth too high. The moduli are Voigt's averages, an upper bound. Neighbours are counted within 0.4 Å of the sum of their covalent radii but not across four-membered rings, and their means are over the atoms other than hydrogen. The mean bond length averages each kind of bond's median, and leaves out bonds to hydrogen. The formation energy is from the elements' crystals and molecules, whose runs had their own cutoff and k-meshes, with no correction. The electrons' responses are plain r²SCAN's. The spectrum is of independent electrons on a finer mesh, with the empty bands raised by HSE06's shift. The index is at 633 nm, from ε∞ in a finite field, with that spectrum's dispersion. A defect's absorption can pull a cell's index below √ε∞.", "check_against_measurements": {"summary": "Against measurements on deposited films, at their measured densities, this method's mean error, and its root-mean-square error in a change, were: Young's modulus 15% high and 31% (9 cases, and 4 with no value); index 31% high and 76% (10 cases, and 7 with no value); dielectric constant κ 4% low and 23% (13 cases, and 1 with no value). Over amorphous materials of all sorts, they were 1% high and 2% for 50 bond lengths, and 1% high and 13% for 53 coordination numbers. The index did no better than predicting no change. No formation energy or thermal conductivity was compared.", "properties": {"Young's modulus": {"bar": "missed, with an error in a change of 31%, against a bar of 22% and 143% for predicting no change", "least_change_taken_as_resolved": "37%"}, "dielectric constant κ": {"bar": "missed, with an error in a change of 23%, against a bar of 15% and 40% for predicting no change", "least_change_taken_as_resolved": "27%"}, "mean bond length": {"bar": "missed, with an error in a change of 2.7% among films, against a bar of 2% and 22% for predicting no change", "least_change_taken_as_resolved": "4%"}, "mean coordination number": {"bar": "missed, with an error in a change of 13% (15% among films), against a bar of 10% and 69% for predicting no change", "least_change_taken_as_resolved": "17%"}}, "failed": {"refractive index": "an error in a change of 76%, against a bar of 3.5% and 18% for predicting no change"}}, "atoms_in_the_cell": {"C": 17, "H": 19, "N": 13, "Si": 65}, "density_g_per_cm3": 2.375, "youngs_modulus_gpa": 131.03, "mean_coordination": 3.842, "mean_bond_length_angstrom": 2.049, "formation_energy_ev_per_atom": -0.045, "pressure_gpa": -0.103, "static_dielectric_constant": 12.226, "refractive_index": 3.068, "bulk_modulus_gpa": 78.385, "shear_modulus_gpa": 53.639, "electronic_dielectric_constant": 8.913, "hse06_gap_between_levels_at_gamma_ev": 1.001, "failures": [], "structure_from_the_learned_potential": {"cubic_cell_side_angstrom": 11.597, "positions_angstrom": {"C": [[5.57, 5.459, 2.793], [9.953, 2.907, 8.796], [6.536, 5.502, 9.513], [8.213, 6.872, 3.044], [7.79, 1.241, 2.02], [9.361, 8.14, 0.329], [10.057, 2.613, 1.491], [5.69, 10.577, 1.996], [10.701, 5.715, 8.383], [8.067, 5.134, 0.713], [0.885, 6.956, 0.827], [0.297, 9.683, 11.053], [6.473, 6.752, 5.575], [1.101, 0.709, 1.556], [8.551, 0.955, 10.585], [10.682, 8.607, 2.813], [8.812, 8.595, 5.384]], "H": [[8.241, 2.225, 6.744], [5.873, 1.338, 6.168], [11.239, 7.301, 10.144], [0.74, 6.596, 3.61], [2.55, 8.728, 2.116], [9.603, 2.039, 4.179], [4.714, 0.295, 4.134], [1.782, 3.855, 5.419], [3.902, 2.932, 6.025], [5.134, 3.129, 4.141], [0.272, 2.432, 3.577], [5.602, 5.658, 10.054], [2.779, 4.465, 2.029], [7.609, 1.411, 5.246], [2.83, 7.247, 3.798], [4.906, 5.596, 0.166], [1.368, 7.074, 5.664], [3.194, 4.558, 3.977], [11.207, 9.938, 10.229]], "N": [[11.504, 0.917, 10.5], [8.11, 9.631, 2.445], [9.419, 5.747, 5.373], [5.812, 8.295, 3.596], [10.737, 4.844, 11.238], [3.027, 8.656, 11.18], [10.257, 0.138, 8.106], [8.394, 7.015, 7.729], [10.067, 11.162, 0.988], [9.781, 8.925, 9.072], [8.164, 4.018, 3.326], [6.393, 7.635, 1.016], [10.454, 5.401, 2.461]], "Si": [[6.212, 4.219, 8.132], [7.553, 10.934, 10.39], [4.645, 4.532, 4.19], [4.186, 11.453, 2.801], [0.058, 11.385, 0.267], [3.631, 9.026, 6.052], [5.748, 8.553, 5.326], [6.659, 10.547, 8.216], [4.285, 9.64, 10.477], [9.156, 1.065, 0.764], [7.782, 4.586, 10.54], [9.928, 4.572, 9.698], [2.686, 7.75, 1.009], [0.229, 2.339, 2.092], [2.778, 11.064, 9.158], [3.366, 11.162, 6.919], [8.061, 6.927, 1.148], [5.582, 11.038, 0.166], [8.428, 3.38, 7.655], [4.458, 1.294, 0.984], [11.229, 7.984, 11.448], [1.724, 0.606, 5.585], [9.997, 4.834, 6.77], [7.142, 2.304, 10.481], [10.327, 11.484, 4.594], [10.077, 1.209, 9.506], [4.925, 6.525, 1.32], [5.137, 2.366, 9.168], [6.48, 2.309, 1.134], [2.431, 2.769, 6.202], [7.564, 9.811, 6.142], [1.788, 3.839, 1.124], [0.958, 5.477, 8.919], [2.341, 1.741, 0.441], [10.087, 7.475, 8.055], [11.085, 0.74, 6.587], [11.179, 2.933, 7.331], [0.806, 5.365, 11.325], [8.56, 8.721, 10.327], [0.259, 9.554, 3.98], [5.445, 8.579, 8.742], [9.672, 10.165, 7.858], [7.266, 7.166, 9.065], [5.255, 5.551, 6.335], [5.343, 0.759, 7.431], [1.789, 9.171, 10.044], [1.991, 8.058, 4.733], [11.496, 6.833, 2.427], [1.744, 11.349, 3.139], [6.507, 6.72, 3.741], [7.248, 11.265, 2.784], [6.945, 4.362, 2.063], [8.885, 2.472, 2.959], [8.24, 6.943, 6.034], [1.752, 7.544, 8.326], [3.898, 7.266, 7.551], [9.648, 9.569, 1.495], [7.982, 0.032, 4.892], [1.554, 1.381, 9.91], [8.973, 8.438, 3.6], [1.667, 3.228, 8.359], [10.533, 8.989, 6.089], [9.856, 4.466, 1.067], [9.164, 5.422, 3.669], [6.36, 8.945, 2.15]]}}, "structure_relaxed_by_dft": {"cubic_cell_side_angstrom": 11.597, "positions_angstrom": {"C": [[5.568, 5.44, 2.801], [9.949, 2.925, 8.777], [6.571, 5.537, 9.469], [8.208, 6.857, 3.042], [7.777, 1.231, 2.008], [9.353, 8.124, 0.32], [10.045, 2.606, 1.488], [5.661, 10.552, 1.982], [10.735, 5.682, 8.382], [8.059, 5.119, 0.712], [0.901, 6.937, 0.833], [0.288, 9.678, 11.089], [6.465, 6.786, 5.602], [1.101, 0.71, 1.562], [8.546, 0.956, 10.564], [10.67, 8.581, 2.791], [8.759, 8.651, 5.365]], "H": [[8.268, 2.191, 6.728], [5.897, 1.382, 6.203], [11.228, 7.287, 10.166], [0.706, 6.551, 3.646], [2.579, 8.669, 2.188], [9.614, 2.017, 4.175], [4.712, 0.234, 4.191], [1.813, 3.96, 5.496], [3.943, 2.926, 6.005], [5.425, 3.181, 4.288], [0.22, 2.422, 3.596], [5.619, 5.746, 9.975], [2.739, 4.514, 2.074], [7.496, 1.455, 5.155], [2.809, 7.113, 3.887], [4.91, 5.528, 0.166], [1.289, 7.1, 5.729], [3.289, 4.217, 3.911], [11.185, 9.924, 10.271]], "N": [[11.506, 0.918, 10.505], [8.088, 9.618, 2.42], [9.434, 5.778, 5.367], [5.798, 8.278, 3.572], [10.718, 4.84, 11.234], [3.031, 8.713, 11.227], [10.297, 0.163, 8.09], [8.514, 7.069, 7.71], [10.053, 11.158, 0.99], [9.817, 8.962, 9.07], [8.167, 4.005, 3.336], [6.377, 7.604, 1.005], [10.451, 5.38, 2.457]], "Si": [[6.205, 4.24, 8.096], [7.537, 10.936, 10.386], [4.701, 4.486, 4.22], [4.184, 11.425, 2.847], [0.051, 11.382, 0.28], [3.601, 9.075, 5.963], [5.71, 8.579, 5.286], [6.637, 10.553, 8.198], [4.292, 9.647, 10.461], [9.146, 1.066, 0.753], [7.766, 4.591, 10.532], [9.918, 4.586, 9.685], [2.702, 7.748, 1.025], [0.218, 2.355, 2.101], [2.746, 11.031, 9.135], [3.363, 11.185, 6.909], [8.06, 6.912, 1.141], [5.557, 11.059, 0.148], [8.409, 3.373, 7.616], [4.449, 1.297, 1.062], [11.227, 7.971, 11.47], [1.74, 0.663, 5.56], [9.985, 4.824, 6.754], [7.121, 2.312, 10.469], [10.275, 11.46, 4.624], [10.084, 1.234, 9.505], [4.928, 6.484, 1.311], [5.096, 2.401, 9.186], [6.47, 2.314, 1.126], [2.47, 2.819, 6.201], [7.49, 9.855, 6.087], [1.784, 3.839, 1.16], [1.005, 5.422, 8.964], [2.355, 1.752, 0.451], [10.262, 7.494, 8.074], [11.1, 0.793, 6.559], [11.207, 2.957, 7.334], [0.798, 5.338, 11.34], [8.57, 8.733, 10.316], [0.292, 9.534, 3.895], [5.454, 8.566, 8.734], [9.742, 10.183, 7.869], [7.316, 7.192, 9.002], [5.195, 5.596, 6.346], [5.333, 0.791, 7.445], [1.769, 9.148, 10.067], [1.952, 8.009, 4.734], [11.5, 6.808, 2.436], [1.758, 11.335, 3.137], [6.505, 6.711, 3.75], [7.226, 11.252, 2.763], [6.947, 4.365, 2.074], [8.875, 2.459, 2.96], [8.247, 6.976, 6.035], [1.645, 7.543, 8.36], [3.827, 7.358, 7.51], [9.64, 9.555, 1.478], [7.926, 0.075, 4.863], [1.567, 1.358, 9.916], [8.95, 8.43, 3.581], [1.701, 3.192, 8.371], [10.494, 9.094, 6.005], [9.843, 4.453, 1.061], [9.17, 5.418, 3.668], [6.348, 8.925, 2.128]]}}, "run_times": ["melt and quenches on learned NEPs in LAMMPS, and an anneal on PET-MAD-S 1.6, 6 runs (114 to 116 atoms): 5,305 to 7,569 s each on 4 vCPUs (AMD EPYC).", "r²SCAN+rVV10 relaxation in VASP, 4 runs (114 atoms): 320 to 783 s each on 16 vCPUs (AMD EPYC, Intel Xeon).", "r²SCAN response to a field in VASP, 3 runs (114 atoms): 1,252 to 2,018 s each on 16 vCPUs (AMD EPYC).", "r²SCAN+rVV10 force constants in VASP, 3 runs (114 atoms): 617 to 1,367 s each on 16 vCPUs (AMD EPYC, Intel Xeon).", "r²SCAN+rVV10 elastic constants in VASP, 4 runs (114 atoms): 878 to 1,702 s each on 16 vCPUs (AMD EPYC, Intel Xeon).", "HSE06 levels in VASP, 3 runs (114 atoms): 95 to 151 s each on 16 vCPUs (AMD EPYC, Intel Xeon).", "r²SCAN optical spectrum in VASP, 3 runs (114 atoms): 456 to 468 s each on 16 vCPUs (AMD EPYC, Intel Xeon)."]}